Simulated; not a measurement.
{"formula": "Sr3Ac2N4", "space_group": "C2/m", "property": "orbital make-up of the electronic states", "method": {"name": "r²SCAN, with Löwdin's projections of the states", "program": "our DFT code", "known_error": "In our tests on 61 crystals, our DFT code and VASP agreed within 0.05 eV on a centre and 1 point on a share nine times in ten, but another choice of orbitals often changes a share by 10 to 60% of itself, and typically moves a centre by 0.1 eV, or by 0.3 for an early metal's d and 0.7 for a metal's p."}, "notes": ["Our DFT code projects the states on free atoms' orbitals, made orthogonal by Löwdin's method, and our own script averages over energy, so counts and shares are approximate.", "A shell's centre is the mean energy of the middle 80% of its filled states, over all its element's atoms, and its marks are the means around their 10% and 90% points. Its count includes its share of the bonds, so a formally empty shell has one too.", "What a shell has below the lowest energy that is counted, as in the 2s bands of N, O and F, is left out, so its count can be short.", "Energies are from the Fermi level, and states are counted down to −12 eV. A shell may have gaps between its marks, so its centre is a mean and needn't be a level. Weight in a distant band can pull a mark far out, and the centre too.", "Densities of states are of both spins, and are converged to about 5%, except beside narrow peaks and in dips. Those at the Fermi level are averaged over about 0.1 eV, so beside a steep edge they take in its tail.", "The rest of the states lies in shells that aren't named, such as most elements' outer s, or in no orbital, as between the atoms. Most metals' empty p shells aren't projected on, so their neighbours' counts and shares take in part of that weight.", "The empty d shell of Sr is projected on for the shares, and not for the counts.", "The d shells of Sr and Ac are wide enough to take in part of the neighbours' states, so their weight in the filled states and at the Fermi level can be too high.", "The f shell of Ac is empty in the free atom, so its count is mixed in from other states, and its weight in the filled states and at the Fermi level depends much on the projection.", "The values leave out spin–orbit coupling."], "caution": "The crystal's structure or ground state is in some doubt; see the notes after the results.", "values": {"filled_shells": {"Ac 6d": {"electrons_per_atom": 1.9, "centre_eV": -2.24, "lower_mark_eV": -9.6, "upper_mark_eV": -0.6}, "Ac 5f": {"electrons_per_atom": 0.5, "centre_eV": -2.08, "lower_mark_eV": -10.4, "upper_mark_eV": -0.4}, "N 2p": {"electrons_per_atom": 4.3, "centre_eV": -1.06, "lower_mark_eV": -2.2, "upper_mark_eV": -0.3}}, "states_at_the_fermi_level_per_eV_per_atom": 0.18, "mean_states_per_eV_per_atom_in_ranges_from_the_fermi_level": {"−1.5 to 0 eV": 1.14, "−0.3 to 0 eV": 0.86, "0 to 0.3 eV": 0.099, "0 to 1.5 eV": 0.15}, "shares_at_the_fermi_level_percent": {"N 2p": 71, "Sr 4d": 10, "Ac 6d": 6, "Ac 5f": 3, "the rest": 10}, "states_at_the_fermi_level_per_eV_per_atom_of_its_element": {"Sr 4d": 0.054, "Ac 6d": 0.048, "Ac 5f": 0.021, "N 2p": 0.29}}, "structure": {"cell": {"a": 12.695, "b": 3.802, "c": 9.525, "beta": 119.05}, "sites": [["Sr", "2a", 0, 0, 0], ["Sr", "4i", 0.2147, 0, 0.8302], ["Ac", "4i", 0.3993, 0, 0.6239], ["N", "4i", 0.1931, 0, 0.316], ["N", "4i", 0.4051, 0, 0.1181]], "relaxed_in": "r²SCAN", "starting_structure": "a calculated one from the Alexandria database"}, "ground_state": {"method": "r²SCAN", "program": "our DFT code", "energy_above_hull_meV_per_atom": 49, "magnetic_order": "none"}, "notes_on_the_results": {"notes": ["Within 1.5 eV of the Fermi level the density of states, per eV and atom and averaged over about 0.1 eV, is highest (1.96) at −0.45 eV. It stays above half of that from −0.78 to −0.12 eV. Within 1.5 eV of the Fermi level it is lowest (0.010) at the upper end of that range.", "The remaining notes are on the crystal's structure and ground state.", "The ground state's bands, in r²SCAN, touch or overlap only slightly, and that functional can close a real gap.", "Spin–orbit coupling takes the ground state's density of states at the Fermi level from 0.18 to 0.07 per eV per atom."]}, "run_times": {"this_property": ["Our DFT code, r²SCAN single point with density of states, 2 runs (9 atoms, 10×10×10 k-mesh, 19×19×19 k-mesh for the density of states): 2.9 to 3.5 min each on 16 vCPUs (Intel Xeon).", "Of these, the runs added for the analysis of the shells (methods run: r²SCAN) used 55 vCPU-minutes.", "Of these, the runs added for the analysis of the Fermi level (methods run: r²SCAN) used 46 vCPU-minutes.", "A calculation may also rest on runs that weren't added for it."]}}